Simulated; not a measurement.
{"formula": "CrSb2", "space_group": "C2/c", "property": "Bader charges", "method": {"name": "r²SCAN, with Bader's analysis of the density", "program": "our DFT code", "known_error": "In our tests on over 100 crystals, our DFT code's and VASP's mean charges of an element differed by 0.01 e in the median, and by about 0.3 e at most, in perchlorates, where our DFT code's match a calculation with all the electrons."}, "notes": ["A Bader charge is not an oxidation state: in a salt it's usually smaller, and in an alloy it also counts how the atoms share the space.", "Our own script averages the atoms' charges, and gives any maximum of the density on a bond between two like atoms of a non-metal or metalloid to those atoms.", "Electrons between the atoms, as in an electride, count as an atom's unless the density has a maximum there.", "The values leave out spin–orbit coupling.", "The remaining notes are on the crystal's structure and ground state.", "r²SCAN puts the magnetic metals Cr, Fe and Co too low in energy beside many of their compounds, so one that has been made can seem unstable, most of all where that element is among its competing phases.", "r²SCAN can give a metal moments that are too large, or that the real one lacks, and can choose the wrong order.", "r²SCAN's large moments on Cr made several metals' volumes over 5% too large in our tests."], "caution": "The crystal's structure or ground state is in some doubt; see the notes after the results.", "structure": {"cell": {"a": 7.74, "b": 6.069, "c": 7.302, "beta": 116.92}, "sites": [["Cr", "4e", 0, 0.0362, 0.25], ["Sb", "8f", 0.1218, 0.3144, 0.5983]], "relaxed_in": "r²SCAN", "starting_structure": "a calculated one from the Materials Project"}, "values": {"mean_charges_e": {"Cr": 0.74, "Sb": -0.37}, "mean_basin_volumes_Å3": {"Cr": 14.6, "Sb": 30.9}}, "ground_state": {"method": "r²SCAN", "program": "our DFT code", "energy_above_hull_meV_per_atom": 163, "magnetic_order": "ferromagnetic", "kind_of_order_is_decided_in_this_method": false}, "notes_on_the_results": {"notes": ["The remaining notes are on the crystal's structure and ground state.", "The crystal's relaxation began in space group I4/mcm with 6 atoms in the primitive cell, and didn't keep that symmetry.", "Another structure of this formula, a measured one (COD 9012573) in space group Pnnm, lies 147 meV per atom below the crystal."]}, "run_times": {"this_property": ["Our DFT code, r²SCAN single point with Bader charges (12 atoms, 320 k-points, spin-polarised): 96 s on 16 vCPUs (AMD EPYC)."]}}